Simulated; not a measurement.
{"formula": "NiB", "space_group": "I4_1/amd", "property": "plasma frequency and Fermi velocity", "method": {"name": "r²SCAN", "program": "The DFT code and BoltzTraP2 26.3.1", "known_error": "In our tests on 28 metals, its plasma frequencies missed the measured ones by 13% in the median and were mostly too high, most of all in the magnets Fe and FeSn, at 1.7 and 2.6 times the measured."}, "notes": ["BoltzTraP2 interpolated the bands from 302 irreducible k-points. The sums over the Fermi surface are at 300 K, without spin–orbit coupling. The plasma frequency is Drude's, unscreened. All electrons are taken to have one mean free path λ, which isn't calculated. Correlations that make electrons heavier are left out."], "caution": "The crystal's structure or ground state is in some doubt; see the notes after the results.", "structure": {"origin_choice": 2, "cell": {"a": 2.938, "c": 14.663}, "sites": [["Ni", "8e", 0, 0.25, 0.0737], ["B", "8e", 0, 0.25, 0.2157]], "relaxed_in": "r²SCAN", "starting_structure": "a guess, made by putting other elements into another crystal's structure, and relaxing or resizing it with learned potentials"}, "values": {"plasma_frequency_eV": 4.3, "rms_fermi_velocity_1e5_m_per_s": 2.86, "resistivity_times_mean_free_path_1e-16_ohm_m2": 9.81, "lowest_plasma_frequency_eV": 3.65, "highest_plasma_frequency_eV": 4.6, "resistivity_times_mean_free_path_along_best_axis_1e-16_ohm_m2": 8.98, "resistivity_times_mean_free_path_along_worst_axis_1e-16_ohm_m2": 12.0}, "ground_state": {"method": "r²SCAN", "program": "dft", "energy_above_hull_meV_per_atom": 20, "magnetic_order": "none"}, "notes_on_the_results": {"notes": ["The plasma frequency is 4.60 eV in the ab plane and 3.65 along c, with a root mean square of 4.30. On their own k-mesh, these sums have 0.68 states per eV and atom at the Fermi level.", "The resistivity times λ is 8.98 × 10⁻¹⁶ Ω m² in the ab plane and 12.0 along c, with a harmonic mean of 9.81.", "The remaining notes are on the crystal's structure and ground state.", "Another structure of this formula, a measured one (COD 9008947) in space group Cmcm, lies 18 meV per atom below the crystal."]}, "run_times": {"this_property": ["r²SCAN single point with band energies, 3 runs (8 atoms, 675 k-points): from 8 s (bands at 119 k-points) to 14 s (bands at 320 k-points) on 4 vCPUs (AMD EPYC), summing to 33 s.", "BoltzTraP2, band interpolation and Boltzmann transport, 2 runs (8 atoms, 4 bands): 7 s (302 irreducible k-points) and 10 s (119 irreducible k-points) on 4 vCPUs (Intel Xeon).", "Together these used 3.3 vCPU-minutes."]}}